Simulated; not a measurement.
{"formula": "Y2CdGe2", "space_group": "P4/mbm", "property": "Bader charges", "method": {"name": "r²SCAN, with Bader's analysis of the density", "program": "our DFT code", "known_error": "In our tests on over 100 crystals, our DFT code's and VASP's mean charges of an element differed by 0.01 e in the median, and by about 0.3 e at most, in perchlorates, where our DFT code's match a calculation with all the electrons."}, "notes": ["A Bader charge is not an oxidation state: in a salt it's usually smaller, and in an alloy it also counts how the atoms share the space.", "Our own script averages the atoms' charges, and gives any maximum of the density on a bond between two like atoms of a non-metal or metalloid to those atoms.", "Electrons between the atoms, as in an electride, count as an atom's unless the density has a maximum there."], "values": {"mean_charges_e": {"Y": 1.59, "Cd": -0.44, "Ge": -1.37}, "mean_basin_volumes_Å3": {"Y": 16.7, "Cd": 26.1, "Ge": 26.1}}, "structure": {"cell": {"a": 7.296, "c": 4.198}, "sites": [["Y", "4g", 0.1789, 0.6789, 0], ["Cd", "2b", 0, 0, 0.5], ["Ge", "4h", 0.379, 0.879, 0.5]], "relaxed_in": "r²SCAN", "starting_structure": "a calculated one from the Materials Project"}, "ground_state": {"method": "r²SCAN", "program": "our DFT code", "energy_above_hull_meV_per_atom": 0, "magnetic_order": "none"}, "run_times": {"this_property": ["Our DFT code, r²SCAN single point with Bader charges (10 atoms, 384 k-points): 33 s on 4 vCPUs (AMD EPYC)."]}}